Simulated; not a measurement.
{"formula": "Cu2CdSnTe3S", "space_group": "Cm", "property": "point defect", "of": {"defect": "Te vacancy", "site": ["Te", "2a", 0.6062, 0, 0.1873]}, "method": {"name": "HSE06 supercell at one k-point, with the atoms held where r²SCAN+rVV10 left them after a search in PBEsol, and corrected for its size", "program": "VASP 6.6.1, with our DFT code for the band gap and the permittivities, and pydefect 0.10.1 for the correction", "known_error": "Seven anion vacancies' levels were 0.5 eV from measured ones on average."}, "notes": ["The remaining notes are on the crystal's structure and ground state.", "The ground state's two gaps alone don't show whether spin–orbit coupling has inverted the bands.", "r²SCAN+rVV10 puts Cu's and Ag's filled d levels too high, so such a compound's gap is typically 0.6 to 1.1 eV too narrow, and can close."], "caution": "Some of these results are doubtful; see the notes after them.", "structure": {"cell": {"a": 8.544, "b": 8.569, "c": 7.3, "beta": 125.2}, "sites": [["Cu", "4b", 0, 0.2241, 0], ["Cd", "2a", 0.4687, 0, 0.4588], ["Sn", "2a", 0.0053, 0, 0.4693], ["Te", "2a", 0.6062, 0, 0.1873], ["Te", "4b", 0.1336, 0.25, 0.763], ["S", "2a", 0.101, 0, 0.2046]], "relaxed_in": "r²SCAN+rVV10", "starting_structure": "a calculated one from the Open Quantum Materials Database"}, "values": {"host_band_gap_eV": 0.73, "stable_charges": [0], "further_charges_may_be_stable": true, "transition_levels": []}, "ground_state": {"method": "r²SCAN+rVV10", "program": "our DFT code", "energy_above_hull_meV_per_atom": 32, "magnetic_order": "none"}, "notes_on_the_results": {"notes": ["Charges from +2 to 0 were calculated, in a supercell of 48 atoms whose images lie 11.3 Å apart. There, at one mean-value k-point, away from Γ, VASP relaxed seven defect structures with PBEsol, and then, with r²SCAN+rVV10, the best at each charge that the defect held. A relaxation stops, often at its first step in the second functional, once it is predicted to gain under 4 meV more in the first or 8 meV in the second, and that gain is counted. One that runs out of steps may have up to 50 meV left. The size correction (after Kumagai and Oba) uses a static permittivity of 12.5 to 14.3 by axis, from our DFT code's perturbation theory with r²SCAN. That functional gives this crystal a direct gap of only 0.22 eV, so the permittivity is a rough one, from a coarse k-mesh that avoids the points of high symmetry. Of two sites it is on the one that is lowest at a charge of +2, by 0.05 eV in PBEsol. Its other charges were started only there, and on another site its levels may differ.", "VASP then ran HSE06 on one of the defect's structures and on the perfect cell, with the atoms held. Those are the states that were stable in r²SCAN or might become so, and the hybrid hasn't tested any other charge. The valence-band top is the perfect cell's highest level, moved by r²SCAN's step from its k-point to the true top, and the gap of 0.7 eV is HSE06's by our DFT code. These values leave out spin–orbit coupling, which narrows the ground state's gap by 0.08 eV.", "The defect is neutral at every Fermi level, with no level found in the gap. No positive state was found to be stable in the gap. No negative state was found to be stable in the gap.", "Counting from the valence-band top, the study from r²SCAN+rVV10's energies, in the same gap, has no level in the gap.", "At a charge of 0, its 2 nearest Cu (at first 2.62 Å away) move about 0.6 Å outwards, its nearest Sn (at first 2.79 Å away) moves about 0.65 Å inwards, and its nearest Cd (at first 2.83 Å away) moves about 0.55 Å outwards.", "No run was made at a negative charge, since the search stops where PBEsol shows no level of the defect's own for more electrons, so such a state isn't ruled out."]}, "run_times": {"this_property": ["Our DFT code, r²SCAN single point, 2 runs (8 atoms): 8 s (45 k-points) and 16 s (180 k-points) on 4 vCPUs (AMD EPYC).", "Our DFT code, r²SCAN single point with band energies (8 atoms, 5×5×5 k-mesh, bands at 172 k-points): 20 s on 16 vCPUs (AMD EPYC).", "Our DFT code, r²SCAN single point with band energies, 2 runs (8 atoms, 5×5×5 k-mesh): 13 s (bands at 10 k-points) and 15 s (bands at 15 k-points) on 4 vCPUs (AMD EPYC).", "Our DFT code, HSE06 single point with band energies, 2 runs (8 atoms, 75 k-points): 96 s (bands at 5 k-points) and 2.2 min (bands at 3 k-points) on 16 vCPUs.", "Our DFT code, HSE06 single point (8 atoms, 75 k-points): 1.9 min on 16 vCPUs (Intel Xeon).", "Our DFT code, r²SCAN single point with band energies (8 atoms, 100 k-points, bands at 4 k-points): 23 s on 4 vCPUs (Intel Xeon 6975P-C).", "Our DFT code, r²SCAN DFPT permittivity and Born charges with their ground state (8 atoms, 45 k-points): 7.6 min on 4 vCPUs (AMD EPYC 9R45).", "Our DFT code, r²SCAN DFPT Γ-point phonons with their ground state (8 atoms, 45 k-points): 41 min on 4 vCPUs (Intel Xeon 6975P-C).", "pydefect, finite-size charge corrections, 4 runs: 2 to 3 s each on 4 vCPUs (Intel Xeon), summing to 10 s.", "Its runs, timed or not, include those on the perfect crystal, and the semilocal search for the defect's structures."]}}